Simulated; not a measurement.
{"property": "migration barrier of a dopant or an impurity", "host": "Ru", "host_structure": "hcp", "guest": "Ag", "defect": "Ag on a site of Ru, paired with a vacancy of Ru", "definition": "The highest point of the lowest path that was found on which the guest can travel without end in at least one direction, counted from the defect's lowest form (a form is a relaxed local minimum). As for diffusion in equilibrium, the path needn't pass through that form, though a guest that starts there has to get out of it first. Only paths on which the vacancy stays within 3.8 Å of the guest's site count, so the path has any way that the vacancy needs round the guest as well as their exchange. It leaves out the energy to form the vacancy.", "method": "Plane-wave PAW DFT in our DFT code, on the host's r²SCAN lattice, with the supercell fixed and all atoms free. Forms were relaxed from many starts and joined by climbing-image elastic bands, in r²SCAN at 420 eV, in 96 sites with 2×2×2 k-points. In all it took 8 relaxations and 17 bands in r²SCAN. r²SCAN's barrier is from single points on the deciding structures, at 520 eV with 4×4×4 k-points. It has no spin polarisation. There is no zero-point, thermal, spin–orbit or added dispersion term.", "known_errors": "r²SCAN missed 10 measured activation energies of solutes in Cu and Al by 0.23 eV on average (at worst 0.56 too low). No other host was checked. The search can miss a lower form or path. A second one, with other random starts and twice the effort, moved 3 of 97 barriers by over 0.1 eV. VASP, on the same structures, came within 0.02 eV of 18 r²SCAN barriers of closed-shell defects in hosts with a gap, on average, and 0.11 at worst.", "migration_barrier_eV": {"r2SCAN": 2.45}, "r2SCAN_barrier_is_for_travel": "in all three dimensions, to within about 0.05 eV", "highest_hop_in_which_the_guest_moves": {"top_over_the_lowest_form_eV": {"r2SCAN": 1.41}, "top_over_its_own_lower_end_in_r2SCAN_as_relaxed_eV": 1.32}, "diffusion_by_thermal_vacancies": {"about": "The activation energy is the formation energy, less the binding (positive if they attract), plus the migration barrier, all in r²SCAN.", "r2SCAN_vacancy_formation_eV": 2.89, "r2SCAN_binding_of_the_lowest_pair_eV": 0.44, "r2SCAN_activation_energy_eV": 4.9}, "directions": {"about": "These are r²SCAN's as relaxed, and those by extent count from form A. Directions and planes are in the conventional cell, and stand for their equivalents, which together may span more dimensions than one path does. All but the lowest had a lighter search, and so are upper bounds.", "r2SCAN_barriers_by_extent_of_travel_eV": {"within the (0 0 1) plane": 2.32, "in all three dimensions": 2.36}}, "path": {"about": "Structures and energies here are r²SCAN's as relaxed, before the final single points, and energies count from form A. A letter stands for all of a form's copies by symmetry, and a hop may be taken either way. Up to five of the lowest forms are listed, with those on the path. Other atoms than those named may lie well off their sites.", "forms": {"A": {"r2SCAN_energy_eV": 0.0, "is": "Ag on a site of Ru, with a site of Ru empty 2.7 Å from its own. Nearest to the guest are 11 Ru at 2.67 to 2.86 Å."}, "B": {"r2SCAN_energy_eV": -0.12, "is": "Ag on a site of Ru, with a site of Ru empty 2.6 Å from its own. Nearest to the guest are 11 Ru at 2.66 to 2.78 Å."}, "C": {"r2SCAN_energy_eV": 0.41, "is": "Ag on a site of Ru, with a site of Ru empty 3.8 Å from its own. Nearest to the guest are 12 Ru at 2.68 to 2.75 Å."}}, "hops": [{"hop": 1, "between": ["B", "A"], "largest_moves": "Ru by 2.7 Å", "r2SCAN_energies_along_it_eV": [-0.12, 0.35, 1.78, 2.36, 1.98, 1.17, 0.47, 0.05], "is_the_highest": true}, {"hop": 2, "between": ["B", "B"], "largest_moves": "Ag by 2.4 Å", "r2SCAN_energies_along_it_eV": [-0.12, 0.19, 0.93, 1.2, 0.89, 0.19, -0.12]}], "a_sequence_of_hops_that_repeats": [1, 1, 2], "at_the_highest_saddle": "Nearest to the guest are 11 Ru at 2.57 to 2.82 Å."}, "r2SCAN_as_relaxed_by_sites_in_the_supercell_eV": {"96": 2.43}, "structures": {"about": "The cells are the host's r²SCAN ones. The atoms are those within 4.5 Å of the guest, in Å from it, as r²SCAN relaxed them. The saddle needn't lie beside the lowest form.", "space_group": "P6_3/mmc (194)", "conventional_cell_ang": [[2.704, 0.0, 0.0], [-1.352, 2.342, 0.0], [0.0, 0.0, 4.261]], "supercell_ang": [[10.817, 0.0, 0.0], [-5.408, 9.368, 0.0], [0.0, 0.0, 12.784]], "lowest_form": ["Ag 0.00 0.00 0.00", "Ru 0.03 1.52 -2.19", "Ru 0.03 1.52 2.19", "Ru -1.34 -0.87 2.17", "Ru -1.34 -0.87 -2.17", "Ru 1.42 2.29 0.00", "Ru -2.71 -0.09 0.00", "Ru 1.40 -0.88 -2.17", "Ru 1.40 -0.88 2.17", "Ru -1.31 -2.45 0.00", "Ru 2.78 -0.10 0.00", "Ru 1.42 -2.49 0.00", "Ru -2.63 1.49 2.12", "Ru -2.63 1.49 -2.12", "Ru 2.74 1.47 2.13", "Ru 2.74 1.47 -2.13", "Ru 0.04 -3.21 -2.13", "Ru 0.04 -3.21 2.13", "Ru 0.04 -0.08 -4.26", "Ru 0.04 -0.08 4.26"], "highest_saddle": ["Ag 0.00 0.00 0.00", "Ru 2.26 -0.48 1.14", "Ru -1.32 -0.79 -2.17", "Ru -1.28 -0.78 2.21", "Ru 0.08 1.58 -2.16", "Ru 0.10 1.57 2.19", "Ru 1.45 -0.78 -2.14", "Ru -1.30 2.37 0.02", "Ru -2.71 0.00 0.01", "Ru -1.31 -2.38 0.04", "Ru 1.45 2.35 0.04", "Ru 1.40 -2.45 -0.04", "Ru -2.63 1.56 -2.11", "Ru -2.62 1.57 2.16", "Ru 0.04 -3.13 -2.12", "Ru 2.77 1.53 -2.09", "Ru 0.08 -3.12 2.15", "Ru 2.80 1.66 2.21", "Ru 0.08 -0.01 -4.23", "Ru 0.11 -0.01 4.29"]}, "warnings_in_any_run_including_those_set_aside": {"cutoff_below_recommended": "The cutoff of 420 eV is below the recommended 500 eV.", "neb_end_point": "The last end point has a residual force of 0.165 eV/Å, so the barrier from this end point is underestimated."}, "run_times": ["a stretch of the search, which is many r²SCAN relaxations and elastic bands, in our DFT code, 2 runs (95 atoms): 3,746 to 6,477 s each on 16 vCPUs (AMD EPYC).", "r²SCAN single point, at the higher cutoff and on the finer mesh, in our DFT code, 7 runs (95 atoms): 254 to 323 s each on 16 vCPUs (AMD EPYC).", "r²SCAN relaxation and single point of a cell without the pair, in our DFT code, 3 runs (95 to 96 atoms): 332 to 405 s each on 16 vCPUs (AMD EPYC)."]}